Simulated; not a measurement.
{"formula": "LaNiHf2N4", "space_group": "Cmcm", "property": "plasma frequency and Fermi velocity", "method": {"name": "r²SCAN", "program": "The DFT code and BoltzTraP2 26.3.1", "known_error": "In our tests on 28 metals, its plasma frequencies missed the measured ones by 13% in the median and were mostly too high, most of all in the magnets Fe and FeSn, at 1.7 and 2.6 times the measured."}, "notes": ["BoltzTraP2 interpolated the bands from 513 irreducible k-points. The sums over the Fermi surface are at 300 K, without spin–orbit coupling. The plasma frequency is Drude's, unscreened. All electrons are taken to have one mean free path λ, which isn't calculated. Correlations that make electrons heavier are left out.", "These are the figures of the magnetic order that is given, and can change much with that order.", "The remaining notes are on the crystal's structure and ground state.", "r²SCAN can give a metal moments that are too large, or that the real one lacks, and can choose the wrong order."], "caution": "The crystal's structure or ground state is in some doubt; see the notes after the results.", "structure": {"cell": {"a": 3.265, "b": 11.014, "c": 11.134}, "sites": [["La", "4c", 0, 0.1031, 0.25], ["Ni", "4c", 0, 0.839, 0.25], ["Hf", "8f", 0, 0.3662, 0.0554], ["N", "4a", 0, 0, 0], ["N", "4c", 0, 0.4371, 0.25], ["N", "8f", 0, 0.2643, 0.6075]], "relaxed_in": "r²SCAN", "starting_structure": "a calculated one from the Alexandria database"}, "values": {"plasma_frequency_eV": 2.02, "rms_fermi_velocity_1e5_m_per_s": 2.88, "resistivity_times_mean_free_path_1e-16_ohm_m2": 37.3, "lowest_plasma_frequency_eV": 1.17, "highest_plasma_frequency_eV": 2.41, "resistivity_times_mean_free_path_along_best_axis_1e-16_ohm_m2": 26.2, "resistivity_times_mean_free_path_along_worst_axis_1e-16_ohm_m2": 100.0, "spin_polarisation_of_current_percent": -82}, "ground_state": {"method": "r²SCAN", "program": "dft", "energy_above_hull_meV_per_atom": 28, "magnetic_order": "ferromagnetic", "kind_of_order_is_decided_in_this_method": false}, "notes_on_the_results": {"notes": ["The plasma frequency is 2.41 eV along a, 2.25 along c and 1.17 along b, with a root mean square of 2.02.", "The resistivity times λ is 26.2 × 10⁻¹⁶ Ω m² along a, 31.0 along c and 100 along b, with a harmonic mean of 37.3.", "The mean plasma frequency is 0.60 eV for the majority spin and 1.93 eV for the minority spin, which add in squares. In these sums the two spins have 0.05 and 0.18 states per eV and atom, with root-mean-square velocities of 1.82 and 3.12 × 10⁵ m/s. With one relaxation time, the current's spin polarisation is 82%, in favour of the minority spin.", "The remaining notes are on the crystal's structure and ground state.", "The magnetic order is undecided, since the lowest states are too close to rank with confidence."]}, "run_times": {"this_property": ["r²SCAN single point with band energies, 5 runs (16 atoms, 600 k-points, spin-polarised): from 35 s (bands at 96 k-points) to 75 s (bands at 320 k-points) on 16 vCPUs, summing to 4.5 min.", "BoltzTraP2, band interpolation and Boltzmann transport, 3 runs (16 atoms, 12 bands): from 4 s (96 irreducible k-points) to 7 s (513 irreducible k-points) on 4 vCPUs (AMD EPYC), summing to 16 s.", "Together these used 74 vCPU-minutes."]}}